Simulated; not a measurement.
{"step": "Cu(hfac)* → Cu(CF3C(O)CC(CF3)O)* + H*", "abbreviations": {"hfac": "hexafluoroacetylacetonate, C5HO2F6"}, "face": "η₂-CuAl(001)", "about": "Part of a network of reactions for the thermal atomic layer deposition of CuAl on itself. The slab was cut from the crystal at rev-vdW-DF2's lattice (a = 12.064, b = 4.085, c = 6.914 Å), and is 11.3 Å thick, with its lowest 70% of atoms held and Al and Cu outermost. That cell is monoclinic, with β = 124.9°. In rev-vdW-DF2 it had the lowest surface energy of 43 endings of 6 low-index faces that aren't polar, each in its smallest cell, at chemical potentials midway between those of the film's equilibria with its two neighbouring solids. In rev-vdW-DF2's tests of this slab with Cl, CO and an adatom, a finer k-mesh than the energies' moved an energy of adsorption by up to 0.02 eV (1.6%), a wider cell (where the site was the same) by 0.01 eV (1.1%), and more held layers by 0.05 eV (3.6%), where the percentages are of those energies' mean size. The film is taken to be this form of the crystal, though it may grow in another, or be amorphous.", "method": "Plane-wave PAW DFT in our DFT code. rev-vdW-DF2 made the structures and vibrations, from starts that learned potentials proposed, and r²SCAN+rVV10, optB88-vdW and RPBE are single points on those structures. optB88-vdW is close kin to rev-vdW-DF2, so their agreement shows little, and RPBE has no dispersion, so it binds large fragments too weakly. A star marks what is adsorbed. Each fragment is alone in its cell on a clean face, where a film that grows is crowded and rough. Energies are electronic, with no zero-point energy unless they say so. The slab is Al72Cu66, with its lowest 96 atoms held, in a cell of 1.48 nm² by 30 Å, with a dipole correction. Its k-mesh is 2×2 shifted for structures and 3×3 shifted for energies, which are extrapolated from a Gaussian smearing of 0.2 eV. Each energy had a search for lower electronic states. rev-vdW-DF2's also tested for a magnet, and the other methods have spin only where it found one. Wavenumbers are with the slab held still, so by the reduced mass the stretch of a bond to one of its atoms is too low, by up to about half where that atom is much the lighter. Reactants and products are each at their lowest found, and apart, from runs that aren't among those timed here. Atoms count as bonded within 1.22 times the sum of their covalent radii plus 0.1 Å, and hollows of different stacking aren't told apart.", "search": "The learned potential PET-MAD began 18 scans and 40 guesses with the bonds half made, and refined the lowest, which it also tried at 24 other places. Another learned potential climbed from 32 copies of the lowest tops. DFT tried 4 of the lowest paths, and a lower one may exist. Moves between sites and conformers are taken to be faster than the step. One calculator jumped between all these structures, which is the likely cause of any warning on its trajectory's energy.", "known_errors": ["Against 15 barriers of small molecules on Ru, Rh, Ir and NiAl, derived from measurements (three are those of functionals that match molecular beams, one of them RPBE), the mean absolute error was 0.41 eV (46% of the mean size) in rev-vdW-DF2, 0.50 (55%) in r²SCAN+rVV10, 0.35 (39%) in optB88-vdW and 0.16 (18%) in RPBE. On average rev-vdW-DF2 put the 7 from the gas 0.56 eV (77%) too low, the 5 splittings on the surface 0.29 eV (31%) too low and the 3 recombinations 0.28 eV (22%) too high. In rev-vdW-DF2, 29 differences between them of over 0.2 eV (0.87 on average) were 58% off, and 86% had the right sign. So rev-vdW-DF2 missed our pass mark (0.2 eV and 25%, with differences under 50% off and 85% right in sign). RPBE met it. Trends between faces are barely tested. No measured case had a halogen, a precursor or a large ligand, or was on Mo or a silicide.", "In all 26 whole reactions that were checked against tabulated enthalpies (of metal halides, carbonyls and RuO₄), all four methods put the way from the gaseous precursor to the film too far uphill, by a mean 1.6 to 1.9 eV a molecule (47% to 57% of the mean size). Their spread doesn't show this error, and how it's shared among the steps is unknown.", "A random 162 steps were searched again on PET-MAD alone, about three times as hard and from another seed. In rev-vdW-DF2 its top was over 0.1 eV lower (about 14% of a typical barrier) in 24, and that much higher in 11. Only 10 of the lower ones were converged saddles that lead to the products, and those were at most 0.5 eV lower.", "As a test of the program alone, VASP made r²SCAN+rVV10 single points on the same structures for 1099 steps of smaller fragments without spin. Its barriers differed from our DFT code's by a mean 0.004 eV (0.6% of their mean size), and by at most 0.03."], "outcome": "The top is a saddle that was converged on DFT's forces, with a negative curvature along its mode. DFT relaxations from its two sides gave the structures before and after it. Those could stop at 0.05 eV/Å, so either may be a shelf and no true minimum.", "top_above_the_reactants_eV": {"rev-vdW-DF2": 1.72, "r²SCAN+rVV10": 1.88, "optB88-vdW": 1.77, "RPBE": 1.45, "range": "0.43 eV, 25% of their mean size (0.16 eV without RPBE)"}, "reaction_energy_eV": {"rev-vdW-DF2": 1.02, "r²SCAN+rVV10": 1.26, "optB88-vdW": 0.96, "RPBE": 0.85, "range": "0.41 eV, 40% of their mean size (0.30 eV without RPBE)", "signs": "agree"}, "rates": {"about": "By transition-state theory, at kT/h over the highest in free energy of the top and the two sides, with no tunnelling, diffusion or count of equivalent paths. Where two fragments meet, a constant is per site, and is to be multiplied by both coverages. The adsorbate's atoms vibrate harmonically on a rigid slab, with imaginary modes and those under 50 cm⁻¹ raised to that, which understates the entropy of what is loosely bound.", "°C": [200, 300, 400], "forward": {"rev-vdW-DF2_zero_point_change_to_the_top_eV": -0.18, "rev-vdW-DF2_prefactor_over_the_top_at_300_°C_per_s": "3.2e+13", "log10_rate_constant_per_s": {"rev-vdW-DF2": [-2.9, 0.0, 2.1], "r²SCAN+rVV10": [-4.7, -1.4, 0.9], "optB88-vdW": [-3.5, -0.5, 1.7], "RPBE": [-0.1, 2.3, 4.1], "range": [4.6, 3.7, 3.2], "range_without_RPBE": [1.8, 1.4, 1.2]}}, "backward": {"rev-vdW-DF2_zero_point_change_to_the_top_eV": -0.04, "rev-vdW-DF2_prefactor_over_the_top_at_300_°C_per_s": "5.3e+12", "log10_rate_constant_per_s": {"rev-vdW-DF2": [5.6, 6.9, 7.8], "r²SCAN+rVV10": [6.5, 7.6, 8.4], "optB88-vdW": [4.5, 5.9, 7.0], "RPBE": [6.7, 7.8, 8.5], "range": [2.2, 1.9, 1.5], "range_without_RPBE": [2.0, 1.7, 1.4]}}}, "in_rev-vdW-DF2": {"apart": {"Cu(hfac)*": "Cu to 3 Al and 2 Cu; O to 1 Al (×2); C to 1 Al", "Cu(CF3C(O)CC(CF3)O)*": "Cu to 3 Al and 2 Cu; O to 1 Al (×2); C to 1 Al", "H*": "H to 1 Al"}, "along_the_path": {"before": {"eV_against_the_top_on_the_structures_mesh": -0.39, "parting_C4–H5_Å": 1.11, "bonded": "Cu to 3 Al and 2 Cu; O to 1 Al (×2)"}, "top": {"eV_against_the_top_on_the_structures_mesh": 0.0, "parting_C4–H5_Å": 1.51, "bonded": "Cu to 3 Al and 2 Cu; O to 1 Al (×2); H to 1 Al"}, "after": {"eV_against_the_top_on_the_structures_mesh": -0.57, "parting_C4–H5_Å": 2.75, "bonded": "Cu to 3 Al and 2 Cu; O to 1 Al (×2); H to 1 Al"}}, "at_the_top": {"bonds_to_the_slab_Å": {"Cu1–Cu(s)": [2.43, 2.54], "Cu1–Al(s)": [2.44, 2.45, 2.73], "O2–Al(s)": [1.9], "H5–Al(s)": [1.88], "O7–Al(s)": [1.82]}, "own_bonds_Å": {"Cu1–O2": 2.06, "O2–C3": 1.37, "C3–C4": 1.33, "C4–C6": 1.37, "C6–O7": 1.32, "C6–C8": 1.51, "C8–F9": 1.37, "C8–F10": 1.35, "C8–F11": 1.35, "C3–C12": 1.52, "C12–F13": 1.36, "C12–F14": 1.35, "C12–F15": 1.35}, "bader_charge_e": -2.25, "bader_charges_e": {"Cu1": -0.23, "O2": -1.27, "C3": 0.57, "C4": -0.12, "C6": 0.72, "O7": -1.3, "C8": 1.74, "F9": -0.62, "F10": -0.62, "F11": -0.63, "C12": 1.75, "F13": -0.65, "F14": -0.61, "F15": -0.63}, "work_function_eV": {"clean": 4.1, "with_it": 4.93}, "d_band_centre_of_the_bonded_atoms_when_clean_eV": -3.58, "largest_move_of_a_slab_atom_Å": 0.43, "wavenumbers_cm-1": "896i 21 25 31 43 55 72 94 116 124 134 144 153 207 214 245 285 310 361 385 444 457 486 492 514 524 590 637 652 676 689 725 767 834 1018 1034 1058 1071 1106 1115 1148 1217 1254 1382 1767", "structure_Å": "Cu1 0.00 0.00 1.25; O2 -1.80 -0.69 1.98; C3 -2.45 0.29 2.68; C4 -2.12 1.57 2.64; H5 -0.96 1.58 1.67; C6 -2.59 2.83 2.88; O7 -3.18 3.53 1.93; C8 -2.23 3.64 4.11; F9 -1.32 4.61 3.80; F10 -3.32 4.27 4.62; F11 -1.70 2.86 5.07; C12 -3.57 -0.24 3.58; F13 -4.28 -1.23 2.98; F14 -3.04 -0.77 4.71; F15 -4.43 0.73 3.94; Cu(s) -0.16 -0.08 -1.29; Al(s) -2.36 -0.86 0.18; Cu(s) 1.97 0.62 -0.03; Al(s) 1.22 -1.80 0.12; Al(s) -0.10 2.14 0.10; Al(s) -3.61 3.07 0.22"}}, "notes": ["Whatever has over nine atoms other than H is in a wider cell than the rest. Each energy is taken against its own cell's clean slab."], "run_times": ["a search for a fragment's poses with the learned potential PET-MAD (153 atoms): 1,707 s on 16 vCPUs (Intel Xeon).", "a search for a step's saddles with the learned potential PET-MAD (153 atoms): 3,363 s on 16 vCPUs (Intel Xeon).", "rev-vdW-DF2 search for a saddle and its ends in our DFT code, with the learned potential PET-MAD choosing the steps, 2 runs (153 atoms): 1,593 to 1,852 s each on 16 vCPUs (AMD EPYC).", "rev-vdW-DF2 relaxation of a slab in our DFT code (138 atoms): 83 s on 16 vCPUs (AMD EPYC).", "rev-vdW-DF2 single point on a slab in our DFT code, with a search for lower electronic states, 2 runs (138 atoms): 58 to 892 s each on 16 vCPUs (AMD EPYC, Intel Xeon).", "r²SCAN+rVV10 single point on a slab in our DFT code, with a search for lower electronic states, 2 runs (138 to 153 atoms): 311 to 786 s each on 16 vCPUs (AMD EPYC, Intel Xeon).", "optB88-vdW single point on a slab in our DFT code, with a search for lower electronic states, 2 runs (138 to 153 atoms): 105 to 238 s each on 16 vCPUs (AMD EPYC, Intel Xeon).", "RPBE single point on a slab in our DFT code, with a search for lower electronic states, 2 runs (138 to 153 atoms): 166 to 328 s each on 16 vCPUs (Intel Xeon).", "searches for saddles and their ends with a learned potential, and not DFT (153 atoms): 11 s on one shared H100.", "a run of our DFT code that needed more memory (153 atoms): 1,949 s on 16 vCPUs (Intel Xeon).", "rev-vdW-DF2 single point on a slab in our DFT code, with a search for lower electronic states (153 atoms): 759 s on 32 vCPUs (Intel Xeon).", "rev-vdW-DF2 force constants of an adsorbate by finite differences in our DFT code, 3 runs (153 atoms): 1,261 to 3,089 s each on 16 vCPUs (Intel Xeon)."]}